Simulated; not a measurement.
{"formula": "Ni2FeO4", "space_group": "Fd-3m", "property": "magnetocrystalline anisotropy and orbital moments", "method": {"name": "r²SCAN with spin–orbit coupling, by second variation with a local stand-in for r²SCAN's exchange–correlation kernel in the spins' response", "program": "dft", "known_error": "On 20 ferromagnetic metals in our tests, given their measured structures and orders, it had the measured easy direction for 15 and the anisotropy constant within a factor of two for 10, but another order can reverse its sign."}, "notes": ["The finest k-mesh has 343 points, with 86 empty bands and a smearing of 0.1 eV.", "In the calculated order, spins are parallel out to 2.92 Å, and opposed in all of the Fe–Ni pairs at 3.42 Å and in none of the Fe–Fe pairs at 3.58 Å. The real crystal's pattern can be another.", "The remaining notes are on the crystal's structure and ground state.", "r²SCAN+U can choose the wrong magnetic order, or give one to a crystal that really has none."], "caution": "The crystal's structure or ground state is in some doubt; see the notes after the results.", "values": {"anisotropy_constant_MJ_per_m3": null}, "structure": {"origin_choice": 2, "cell": {"a": 8.258}, "sites": [["Ni", "16c", 0, 0, 0], ["Fe", "8b", 0.375, 0.375, 0.375], ["O", "32e", 0.242, 0.242, 0.242]], "relaxed_in": "r²SCAN+U (U = 2.4 eV on Ni and 2.5 eV on Fe)", "starting_structure": "a calculated one from the Materials Project"}, "ground_state": {"method": "r²SCAN+U", "program": "dft", "energy_above_hull_meV_per_atom": 8, "magnetic_order": "ferrimagnetic"}, "notes_on_the_results": {"notes": ["None of the figures below is given as a value, since it is an oxide or a halide that comes out as a metal, which is often false and then spoils the anisotropy.", "Spin–orbit coupling is added to the collinear state by second variation. In r²SCAN the spin moments within atomic spheres are Ni −1.20, Fe 3.58, O 0.10 μB. This calculation leaves out the U, so its moments and gap differ from the ground state's. The net spin moment gives μ₀M = 0.33 T.", "Orbital moments within atomic spheres, in second variation, with the spins along a, and positive where parallel to the atom's spin: Ni 0.052; Fe 0.014 μB.", "The remaining notes are on the crystal's structure and ground state.", "The Fe ions lie on a symmetry axis and, by a rough count from the net moment, may have their d level partly filled, and no run started from a Jahn–Teller distortion that alternates from ion to ion. So r²SCAN+U could have missed a gap that needs such a distortion, or an order of the orbitals or charges.", "The crystal comes out as a metal with its U, which suits insulators: a U favours moments, and an order of charges or orbitals that would open a gap can be missed."]}, "run_times": {"this_property": ["r²SCAN single point with force-theorem magnetic anisotropy (14 atoms, 7×7×7 k-mesh, spin-polarised): 25 s on 4 vCPUs (AMD EPYC)."]}}